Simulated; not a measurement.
{"formula": "La3AsN", "space_group": "C2/m", "property": "magnetic moments under pressure", "method": {"name": "r²SCAN+rVV10, from cells of slightly less and more volume with the shape and atoms relaxed, at 0 K", "program": "dft", "known_error": "In our tests of r²SCAN on three strongly magnetic metals, the net moment's fall with pressure was within 12% of the measured one in two of them, but three times too small in YFe₂, and in 29 crystals whose d ln m/d ln V was 1 or more, another meta-GGA found no magnetic order in half, and typically differed by a factor of two in the rest."}, "notes": ["The remaining notes are on the crystal's structure and ground state.", "r²SCAN+rVV10 can give a metal moments that are too large, or that the real one lacks, and can choose the wrong order."], "structure": {"cell": {"a": 16.217, "b": 4.116, "c": 8.387, "beta": 96.73}, "sites": [["La", "4i", 0.0402, 0, 0.3147], ["La", "4i", 0.1563, 0, 0.972], ["La", "4i", 0.3296, 0, 0.38], ["As", "4i", 0.3129, 0, 0.7561], ["N", "4i", 0.0899, 0, 0.5927]], "relaxed_in": "r²SCAN+rVV10", "starting_structure": "a calculated one from the Alexandria database"}, "values": {"log_moment_slope_with_log_volume": 0.43, "hydrostatic_bulk_modulus_GPa": 51.2}, "ground_state": {"method": "r²SCAN+rVV10", "program": "dft", "energy_above_hull_meV_per_atom": 104, "magnetic_order": "antiferromagnetic"}, "notes_on_the_results": {"notes": ["With 2% less and more volume (steps of 0.02 in ln V), and the shape and atoms relaxed, in the same magnetic order, the pressure changes by +1.07 and −0.98 GPa, which is a bulk modulus of 51.2 GPa. Each 1% of volume changes a by 0.28%, b by 0.23% and c by 0.48%, and the angles too.", "The integral of the spin density's size, which is 0.25 μB per atom, changes by −1.05% when squeezed and by +0.68% when stretched, so d ln m/d ln V is 0.43."]}, "run_times": {"this_property": ["r²SCAN+rVV10 relaxation in a fixed cell, 9 runs (20 atoms, 180 k-points, spin-polarised): from 89 s (1 step) to 7.1 min (5 steps) on 16 vCPUs (Intel Xeon), summing to 35 min."]}}